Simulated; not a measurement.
{"formula": "KBr2Cl6", "space_group": "C2/c", "property": "orbital make-up of the electronic states", "method": {"name": "r²SCAN+rVV10, with Löwdin's projections of the states", "program": "our DFT code", "known_error": "In our tests on 61 crystals, our DFT code and VASP agreed within 0.05 eV on a centre and 1 point on a share nine times in ten, but another choice of orbitals often changes a share by 10 to 60% of itself, and typically moves a centre by 0.1 eV, or by 0.3 for an early metal's d and 0.7 for a metal's p."}, "notes": ["Our DFT code projects the states on free atoms' orbitals, made orthogonal by Löwdin's method, and our own script averages over energy, so counts and shares are approximate.", "A shell's centre is the mean energy of the middle 80% of its filled states, over all its element's atoms, and its marks are the means around their 10% and 90% points. Its count includes its share of the bonds, so a formally empty shell has one too.", "Energies are from the Fermi level, and states are counted down to −17 eV. A shell may have gaps between its marks, so its centre is a mean and needn't be a level. Weight in a distant band can pull a mark far out, and the centre too.", "Densities of states are of both spins, and are converged to about 5%, except beside narrow peaks and in dips. Those at the Fermi level are averaged over about 0.1 eV, so beside a steep edge they take in its tail.", "The empty d shell of K isn't projected on, though those of Ca, Sr and Ba are. So the other atoms' figures take in part of that weight, and can read up to about a fifth higher than they would beside one of those three.", "The rest of the states lies in shells that aren't named, such as most elements' outer s, or in no orbital, as between the atoms. Most metals' empty p shells aren't projected on, so their neighbours' counts and shares take in part of that weight.", "These states are calculated without spin–orbit coupling, which would split Br 4p.", "The remaining notes are on the crystal's structure and ground state.", "Without a U, r²SCAN+rVV10 can turn an insulating oxide or halide with moments into a metal.", "r²SCAN+rVV10 can give a metal moments that are too large, or that the real one lacks, and can choose the wrong order."], "caution": "The crystal's structure or ground state is in some doubt; see the notes after the results.", "structure": {"cell": {"a": 11.767, "b": 12.938, "c": 10.434, "beta": 139.53}, "sites": [["K", "4e", 0, 0.0606, 0.25], ["Br", "8f", 0.1162, 0.2887, 0.0138], ["Cl", "8f", 0.1018, 0.1075, 0.0342], ["Cl", "8f", 0.1277, 0.4675, -0.0048], ["Cl", "8f", 0.2241, 0.2702, 0.3837]], "relaxed_in": "r²SCAN+rVV10", "starting_structure": "a calculated one from the Alexandria database"}, "values": {"filled_shells": {"K 3p": {"electrons_per_atom": 6.0, "centre_eV": -11.87, "lower_mark_eV": -11.9, "upper_mark_eV": -11.8}, "Br 4p": {"electrons_per_atom": 4.7, "centre_eV": -2.63, "lower_mark_eV": -6.0, "upper_mark_eV": -0.4}, "Cl 3p": {"electrons_per_atom": 5.2, "centre_eV": -2.17, "lower_mark_eV": -5.1, "upper_mark_eV": -0.6}}, "states_at_the_fermi_level_per_eV_per_atom": 0.45, "mean_states_per_eV_per_atom_in_ranges_from_the_fermi_level": {"−1.5 to 0 eV": 1.19, "−0.3 to 0 eV": 0.81, "0 to 0.3 eV": 0.33, "0 to 1.5 eV": 0.074}, "shares_at_the_fermi_level_percent": {"Cl 3p": 62, "Br 4p": 37, "the rest": 1}, "states_at_the_fermi_level_per_eV_per_atom_of_its_element": {"Br 4p": 0.76, "Cl 3p": 0.42}}, "ground_state": {"method": "r²SCAN+rVV10", "program": "our DFT code", "energy_above_hull_meV_per_atom": 81, "magnetic_order": "ferromagnetic", "kind_of_order_is_decided_in_this_method": false}, "notes_on_the_results": {"notes": ["Within 1.5 eV of the Fermi level the density of states, per eV and atom and averaged over about 0.1 eV, is highest (1.98) at −1.25 eV. It stays above half of that from −2.23 to −0.78 eV, which reaches beyond those 1.5 eV. Within 1.5 eV of the Fermi level it is lowest (0.000) at +1.25 eV.", "The remaining notes are on the crystal's structure and ground state.", "The crystal's relaxation moved far from the starting structure.", "Started from a learned potential's guess instead, DFT relaxes the crystal into another form, with space group C2/c and 27.88 Å³ per atom, which is 6 meV per atom lower, and which the energy above the hull doesn't count.", "The magnetic order is undecided, since the lowest states are too close to rank with confidence."]}, "run_times": {"this_property": ["Our DFT code, r²SCAN+rVV10 single point with density of states (18 atoms, 150 k-points, 640-point k-mesh for the density of states, spin-polarised): 93 s on 16 vCPUs (AMD EPYC)."]}}